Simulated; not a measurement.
{"formula": "Y(SeO3)F", "space_group": "P2_1/m", "property": "point defect", "of": {"defect": "N on O's site", "site": ["O", "2e", 0.0777, 0.25, 0.4796]}, "method": {"name": "r²SCAN supercell at one k-point, searched from several starting structures in PBEsol, corrected for its size, and set against HSE06's band edges", "program": "VASP 6.6.1, with our DFT code for the band edges and the permittivity, and pydefect 0.10.1 for the correction", "known_error": "Twenty-four acceptors' levels were 0.26 eV from measured ones on average, and mostly too deep; formation energies were 0.5 eV off for Schottky and Frenkel pairs, nearly all in halides, and a like calculation of neutral oxygen vacancies was 0.8 eV off."}, "notes": ["Charges from +1 to −1 were calculated, in a supercell of 48 atoms whose images lie 9.6 Å apart. There, at one mean-value k-point, away from Γ, VASP relaxed eleven defect structures with PBEsol, and then, with r²SCAN, the best at each charge that the defect held. A relaxation stops, often at its first step in the second functional, once it is predicted to gain under 4 meV more in the first or 8 meV in the second, and that gain is counted. One that runs out of steps may have up to 50 meV left. The size correction (after Kumagai and Oba) uses a static permittivity of 4.9 to 10.1 by axis. Of two sites it is on the one that is lowest at a charge of −1, by 0.00 eV in PBEsol. Its other charges were started only there, and on another site its levels may differ.", "F₂, N₂ and O₂ are taken as no richer than at 1000 K and 1 bar, and all else is at 0 K.", "The remaining notes are on the crystal's structure and ground state.", "A real form can lie above another if it is made at high pressure or temperature. DFT can also misrank two forms, as r²SCAN puts rutile above anatase, and hcp Co above bcc.", "The gap in r²SCAN is typically 20 to 30% too narrow, by our tests."], "caution": "Some of these results are doubtful; see the notes after them.", "values": {"host_band_gap_eV": 5.5, "stable_charges": [1, 0, -1], "transition_levels": [{"charges": "+1/0", "above_valence_band_eV": 1.89, "below_conduction_band_eV": 3.61}, {"charges": "0/-1", "above_valence_band_eV": 2.37, "below_conduction_band_eV": 3.13}], "formation_energy_with_fermi_level_at_valence_band_top_eV": {"+1": 2.3, "0": 4.19, "-1": 6.56}, "formation_energy_with_fermi_level_in_mid_gap_eV": 3.81, "growth_for_these_energies": {"favours_the_defect": "most", "chemical_potentials_from_elements_at_0_K_eV": {"N": -1.03, "O": -1.42}, "in_equilibrium_with": ["the phases into which the crystal would decompose, in its place", "N₂ gas at 1000 K and 1 bar", "elemental Se", "solid YF₃ from the Materials Project", "solid Y₃(SeO₃)₄F (structure by analogy)", "solid Y₃O₂F₅ (structure by analogy)"]}, "unpaired_electrons": {"+1": 0, "0": 1, "-1": 0}, "capture_of_a_carrier": {"charge_before": 0, "captures": "electron", "zero_phonon_line_eV": 3.13, "relaxation_energy_eV": 0.92, "mean_phonon_energy_meV": 63, "huang_rhys_factor": 14.7, "classical_barrier_to_nonradiative_capture_eV": 1.31, "emission_peak_if_radiative_eV": 2.2, "emission_width_at_300_K_eV": 0.62}}, "structure": {"cell": {"a": 4.387, "b": 7.013, "c": 6.562, "beta": 95.62}, "sites": [["Y", "2e", 0.0397, 0.25, 0.1326], ["Se", "2e", 0.8175, 0.25, 0.6486], ["O", "2e", 0.0777, 0.25, 0.4796], ["O", "4f", 0.0564, 0.574, 0.1806], ["F", "2e", 0.5392, 0.25, 0.1412]], "relaxed_in": "r²SCAN", "starting_structure": "a calculated one from the Materials Project"}, "ground_state": {"method": "r²SCAN", "program": "our DFT code", "energy_above_hull_meV_per_atom": 11, "magnetic_order": "none"}, "notes_on_the_results": {"notes": ["Aligned by the mean electrostatic potential, HSE06's valence-band top lies 0.60 eV below r²SCAN's, and its conduction-band bottom 0.46 eV above r²SCAN's, whose gap is 4.44 eV with the supercell's settings. Unless it is said below, a deep level stays put while those edges move, so its depth changes by that edge's shift.", "At a charge of −1, it has 1 Se at 1.65 Å and 1 Y at 2.23 Å, where O had 1 Se at 1.67 Å and 1 Y at 2.27 Å. At a charge of 0, with one unpaired electron and 67% of the atoms' spin on one N, it has 1 Se at 1.69 Å and 1 Y at 2.37 Å, where O had 1 Se at 1.67 Å and 1 Y at 2.27 Å. At a charge of +1, it has 2 Se at 1.77 to 1.80 Å, where O had 1 Se at 1.67 Å and 1 Y at 2.27 Å (of which 1 Y is now 2.88 Å away), and lies 1.3 Å off the site, and one Se atom has moved 0.9 Å off its site.", "These energies put the crystal 11 meV per atom above its competing phases of other formulas, which is within the functional's error, so it is taken as level with them, which narrows the chemical potentials' range or fixes them.", "At a charge of 0 the defect can capture an electron from the conduction-band bottom, which frees 3.13 eV. The atoms then move, by 2.1 amu^½ Å in mass-weighted distance, and give 0.92 eV to phonons, so the emission peaks at 2.20 eV. Of that relaxation, 0.44 eV is the correction for the cell's size, mostly for the ions' polarisation beyond it. The motion and its forces are only those within the cell. By the forces that set off that motion, the phonons' mean energy is 63 meV, and so the Huang–Rhys factor is 15. That makes the band 0.57 eV wide at half its height in the cold, and 0.62 eV at 300 K. The two states' parabolas cross 1.3 eV up, which is the classical barrier to capture without light. Any error in HSE06's gap passes into these energies. Stiff modes rule the phonons' mean energy, so the Huang–Rhys factor is a lower bound. The electron is taken from its band's edge, though by this method it first traps itself in this crystal, by 1.41 eV, which would lower the zero-phonon line by as much. In our tests in GaN, this method's emission peaks were 0.15 to 0.9 eV too low.", "At a charge of +1 at least one starting structure didn't settle, or rearranged the whole cell, and is left out.", "Only the nearest neighbours are listed, so longer bonds may be left out. HSE06 often makes so wide a gap too narrow, by a few tenths of an eV or, in the widest, by over 2 eV, so levels may lie further from one edge or both than is given, and one just inside the true gap may be missed. The edges' error also passes into the formation energies of charged states, and of those with a shallow or localised carrier.", "The remaining notes are on the crystal's structure and ground state.", "Another structure of this formula, one from the Materials Project in space group P2_1/c, lies 7 meV per atom below the crystal."]}, "run_times": {"this_property": ["Our DFT code, r²SCAN single point (12 atoms, 48 k-points): 6 s on 4 vCPUs (Intel Xeon 6975P-C).", "Our DFT code, HSE06 single point with band energies (12 atoms, 24 k-points, bands at 3 k-points): 42 s on 16 vCPUs (Intel Xeon).", "Our DFT code, r²SCAN single point with band energies (12 atoms, 84 k-points, bands at 4 k-points): 10 s on 4 vCPUs (Intel Xeon 6975P-C).", "Our DFT code, r²SCAN DFPT Γ-point phonons, permittivity and Born charges with their ground state (12 atoms, 48 k-points, further k-points of its own for the field's response): 40 s on 4 vCPUs (AMD EPYC 9R45).", "pydefect, finite-size charge corrections, 13 runs: 1 to 3 s each on 4 vCPUs, summing to 27 s.", "Its runs, timed or not, include those on the perfect crystal, and any on an element, but not those behind its hull of competing phases."]}}